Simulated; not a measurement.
{"formula": "Sr2Sn", "space_group": "Pnma", "property": "Seebeck coefficient against doping and temperature", "of": {"carriers": "electrons"}, "method": {"name": "Boltzmann equation at a constant relaxation time, on r²SCAN's bands with spin–orbit coupling", "program": "The DFT code and BoltzTraP2 26.3.1", "known_error": "In our tests on 18 doped crystals with gaps under 1 eV in r²SCAN, it missed 76 measured coefficients by 24 μV/K in the median, and nine in ten by under 100. Our checks add no k-points between the lines that a note describes, so a value can occasionally be off by several times what they show, above all where many bands cross near an edge, as in a supercell."}, "notes": ["The undoped values hang on the gap, and the coefficient above all on the assumption that electrons and holes have the same relaxation time. At 300 K they hold only for a perfect crystal, since a real one's defects can outnumber so few carriers.", "Each mass is that of one parabolic band with as many electrons and the same conductivity or Seebeck coefficient. Those are of the electrons alone, and count the undoped crystal's own among them.", "The values without an axis are for grains of all orientations side by side.", "While one sign of carrier conducts, the coefficient depends on how the relaxation time changes with energy, and not on its length. The second set of values has scattering in proportion to the density of states, which in doped crystals missed measurements by more, nearly always falling short, and sometimes had the wrong sign.", "Doping only moves the Fermi level in the static crystal's bands, which is crude at 10²¹ per cm³. Phonon drag and polarons are left out, and whether the crystal can be so doped or so heated isn't calculated."], "caution": "Some of these results are doubtful; see the notes after them.", "structure": {"cell": {"a": 8.462, "b": 5.377, "c": 10.102}, "sites": [["Sr", "4c", 0.0205, 0.25, 0.1793], ["Sr", "4c", 0.1544, 0.25, 0.5745], ["Sn", "4c", 0.2518, 0.25, 0.8941]], "relaxed_in": "r²SCAN", "starting_structure": "a measured one from the Crystallography Open Database"}, "values": {"net_doping_per_cm3": [1e+18, 1e+19, 1e+20, 1e+21], "seebeck_coefficient_microvolt_per_K": {"300 K": [-348, -166, -80, -34], "600 K": [-436, -287, -156, -75], "900 K": [-263, -344, -222, -106]}, "seebeck_coefficient_with_scattering_by_density_of_states_microvolt_per_K": {"300 K": [-297, -117, 15, 11], "600 K": [-370, -191, -30, 12], "900 K": [-274, -240, -83, 8]}, "seebeck_coefficient_by_axis_microvolt_per_K": {"a": {"300 K": [-352, -170, -93, -46], "600 K": [-348, -304, -178, -90], "900 K": [-18, -290, -247, -119]}, "b": {"300 K": [-345, -162, -63, -36], "600 K": [-446, -270, -134, -69], "900 K": [-348, -340, -199, -94]}, "c": {"300 K": [-360, -179, -118, null], "600 K": [-496, -333, -195, -71], "900 K": [-390, -404, -255, -114]}}, "conductivity_over_relaxation_time_1e18_per_ohm_m_s": {"300 K": [0.11, 1.1, 8.0, 44], "600 K": [0.1, 0.88, 7.1, 41], "900 K": [0.37, 0.78, 5.9, 37]}, "conductivity_over_relaxation_time_by_axis_1e18_per_ohm_m_s": {"a": {"300 K": [0.051, 0.5, 4.2, 31], "600 K": [0.055, 0.44, 4.0, 29], "900 K": [0.31, 0.48, 3.5, 26]}, "b": {"300 K": [0.23, 2.2, 15, 63], "600 K": [0.19, 1.7, 12, 59], "900 K": [0.57, 1.4, 9.8, 52]}, "c": {"300 K": [0.046, 0.45, 4.9, null], "600 K": [0.051, 0.47, 4.9, 35], "900 K": [0.21, 0.5, 4.3, 32]}}, "undoped_seebeck_coefficient_microvolt_per_K": {"300 K": -289, "600 K": -231, "900 K": -230}, "undoped_seebeck_coefficient_with_scattering_by_density_of_states_microvolt_per_K": {"300 K": -710, "600 K": -392, "900 K": -271}, "undoped_seebeck_coefficient_by_axis_microvolt_per_K": {"a": {"300 K": 521, "600 K": 205, "900 K": 35}, "b": {"300 K": -835, "600 K": -463, "900 K": -336}, "c": {"300 K": -538, "600 K": -403, "900 K": -372}}, "undoped_conductivity_over_relaxation_time_1e18_per_ohm_m_s": {"300 K": 0.00011, "600 K": 0.036, "900 K": 0.34}, "undoped_conductivity_over_relaxation_time_by_axis_1e18_per_ohm_m_s": {"a": {"300 K": 0.00012, "600 K": 0.036, "900 K": 0.31}, "b": {"300 K": 0.00016, "600 K": 0.056, "900 K": 0.52}, "c": {"300 K": 3.7e-05, "600 K": 0.016, "900 K": 0.19}}, "undoped_carriers_of_each_sign_per_cm3": {"300 K": 630000000000000.0, "600 K": 2.8e+17, "900 K": 3.8e+18}, "fermi_level_above_the_conduction_band_bottom_eV": {"300 K": [-0.04, 0.04, 0.18, 0.39], "600 K": [-0.14, -0.02, 0.14, 0.37], "900 K": [-0.18, -0.11, 0.08, 0.34]}, "conductivity_mass_in_electron_masses": {"300 K": [0.26, 0.27, 0.35, 0.64], "600 K": [0.31, 0.32, 0.4, 0.68], "900 K": [0.42, 0.42, 0.48, 0.76]}, "seebeck_mass_in_electron_masses": {"300 K": [0.32, 0.33, 0.6, 1.1], "600 K": [0.44, 0.46, 0.7, 1.3], "900 K": [0.67, 0.68, 0.84, 1.3]}, "highest_power_factor_over_relaxation_time_1e10_W_per_m_K2_s": {"300 K": 8.6, "600 K": 25, "900 K": 43}, "doping_at_that_power_factor_per_cm3": {"300 K": 3e+20, "600 K": 4e+20, "900 K": 6e+20}, "seebeck_coefficient_at_that_power_factor_microvolt_per_K": {"300 K": -66, "600 K": -103, "900 K": -127}, "with_a_coefficient_of_at_least_100_microvolt_per_K": {"highest_power_factor_over_relaxation_time_1e10_W_per_m_K2_s": {"300 K": 3.0}, "doping_at_that_power_factor_per_cm3": {"300 K": 3e+19}, "seebeck_coefficient_at_that_power_factor_microvolt_per_K": {"300 K": -101}}, "gap_of_these_bands_eV": 0.5}, "ground_state": {"method": "r²SCAN", "program": "dft", "energy_above_hull_meV_per_atom": 0, "magnetic_order": "none"}, "notes_on_the_results": {"notes": ["The undoped crystal's own electrons and holes change the coefficient by 10 μV/K or more up to 10¹⁸ per cm³ at 600 K and up to 10¹⁹ at 900 K, and the second set's often at heavier doping and lower temperature too. Those values hang on the gap, and on giving electrons and holes the same relaxation time. r²SCAN usually makes a gap too narrow. HSE06 gives these bands a gap of 0.57 eV.", "The bands have a gap of 0.50 eV, against a gap of 0.52 eV without spin–orbit coupling.", "Within 0.3 eV of their bottom, the conduction bands have minima at Γ (one valley), at the zone-boundary point k = (0, 0.5, 0.5) (one valley, shared by 2 bands, 0.18 eV higher) and at a point near k = (0, 0.39, 0) (2 valleys, 0.22 eV higher). Here k is in the reciprocal axes of the conventional cell. Valleys with a barrier of under 15 meV between them count as one. Where two bands cross, the interpolation can make the crossing look like a valley.", "The sums count the calculated bands' states within 1.2 eV of the band edges, with BoltzTraP2's limit on the Fermi function's argument (fd._FD_XMAX) set to 60. For the second set, our script finds the mean squared velocity at each energy in bins of 0.005 meV, on up to eight randomly shifted k-meshes.", "BoltzTraP2 interpolated the bands from 516 k-points that symmetry leaves distinct, and misses further points near the edges by about 1 meV. The crystal's lattice planes lie up to 10.1 Å apart, so each k-point near a band edge was put on a line of 12 across the zone, at right angles to those planes. As a check, the sums were repeated with lines of half as many, and with a Fourier series that is smoother from one line to the next, each time with other random shifts. That changes the given tables of Seebeck coefficients and conductivities by 4% or less, with a coefficient's size taken as at least 86 μV/K and at most 500. Any that it changes by over 5%, or doesn't give, is null, as is an axis's coefficient wherever its conductivity is. So is any mass or power factor that rests on one, or itself changes by over 10%, or whose best doping isn't settled.", "The highest power factor is sought among the dopings of 10¹⁷ to 10²¹ per cm³ that give the coefficient the carriers' own sign, and leave the Fermi level within 0.5 eV of the gap. At 300 K its coefficient is under 100 μV/K in size, so the carriers' own conduction of heat would leave a poor thermoelectric.", "The remaining notes are on the crystal's structure and ground state.", "Learned potentials relaxed some other structures of this formula and put them higher, and DFT didn't calculate them, so one may still be lower.", "At its size, the gap in r²SCAN is typically 20 to 40% too narrow, by our tests, and can be under half the real one."]}, "run_times": {"this_property": ["r²SCAN+SOC single point with band energies, 6 runs (12 atoms, 54 k-points): from 26 s (bands at 24 k-points) to 5.2 min (bands at 183 k-points) on 16 vCPUs, summing to 11 min.", "BoltzTraP2, band interpolation and Boltzmann transport, 3 runs (12 atoms, 17 bands): from 14 s to 16 s (both of those: 516 irreducible k-points) on 4 vCPUs (AMD EPYC), summing to 46 s.", "BoltzTraP2, band interpolation and search for valleys (12 atoms, 17 bands, 155 irreducible k-points): 4 s on 4 vCPUs (AMD EPYC).", "Together these used 3.1 vCPU-hours."]}}